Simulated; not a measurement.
{"formula": "Na3CdSbSe4", "space_group": "P2_1/c", "property": "Bader charges", "method": {"name": "r²SCAN+rVV10, with Bader's analysis of the density", "program": "our DFT code", "known_error": "In our tests on over 100 crystals, our DFT code's and VASP's mean charges of an element differed by 0.01 e in the median, and by about 0.3 e at most, in perchlorates, where our DFT code's match a calculation with all the electrons."}, "notes": ["Sites are numbered by element in the order of the structure's list, and are given only where an element's atoms differ by 0.05 e or more.", "A Bader charge is not an oxidation state: in a salt it's usually smaller, and in an alloy it also counts how the atoms share the space.", "Our own script averages the atoms' charges, and gives any maximum of the density on a bond between two like atoms of a non-metal or metalloid to those atoms.", "The values leave out spin–orbit coupling.", "The remaining notes are on the crystal's structure and ground state.", "The gap in r²SCAN+rVV10 is typically 20 to 30% too narrow, by our tests."], "structure": {"cell": {"a": 7.293, "b": 15.947, "c": 8.28, "beta": 106.6}, "sites": [["Na", "4e", 0.1334, 0.155, 0.2788], ["Na", "4e", 0.2561, 0.564, 0.0638], ["Na", "4e", 0.2703, 0.5635, 0.5702], ["Cd", "4e", 0.3547, 0.7459, 0.8421], ["Sb", "4e", 0.2154, 0.148, 0.8024], ["Se", "4e", 0.0162, 0.0161, 0.757], ["Se", "4e", 0.1198, 0.7473, 0.0332], ["Se", "4e", 0.4277, 0.1087, 0.6055], ["Se", "4e", 0.4338, 0.1138, 0.1061]], "relaxed_in": "r²SCAN+rVV10", "starting_structure": "a measured one from the Crystallography Open Database"}, "values": {"mean_charges_e": {"Na": 0.86, "Cd": 0.73, "Sb": 0.92, "Se": -1.05}, "charges_of_unlike_sites_e": {"Se1": -1.1, "Se2": -1.1, "Se3": -1.0, "Se4": -1.01}, "mean_basin_volumes_Å3": {"Na": 9.8, "Cd": 21.3, "Sb": 26.8, "Se": 38.3}}, "ground_state": {"method": "r²SCAN+rVV10", "program": "our DFT code", "energy_above_hull_meV_per_atom": 0, "magnetic_order": "none"}, "run_times": {"this_property": ["Our DFT code, r²SCAN+rVV10 single point with Bader charges (36 atoms, 48 k-points): 46 s on 16 vCPUs (AMD EPYC)."]}}